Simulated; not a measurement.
{"formula": "YMg2In", "space_group": "F-43m", "property": "Bader charges", "method": {"name": "r²SCAN, with Bader's analysis of the density", "program": "our DFT code", "known_error": "In our tests on over 100 crystals, our DFT code's and VASP's mean charges of an element differed by 0.01 e in the median, and by about 0.3 e at most, in perchlorates, where our DFT code's match a calculation with all the electrons."}, "notes": ["Sites are numbered by element in the order of the structure's list, and are given only where an element's atoms differ by 0.05 e or more.", "A Bader charge is not an oxidation state: in a salt it's usually smaller, and in an alloy it also counts how the atoms share the space.", "Our own script averages the atoms' charges, and gives any maximum of the density on a bond between two like atoms of a non-metal or metalloid to those atoms.", "Electrons between the atoms, as in an electride, count as an atom's unless the density has a maximum there."], "caution": "The crystal's structure or ground state is in some doubt; see the notes after the results.", "values": {"mean_charges_e": {"Y": 1.15, "Mg": 0.7, "In": -2.55}, "charges_of_unlike_sites_e": {"Mg1": 1.43, "Mg2": -0.03}, "mean_basin_volumes_Å3": {"Y": 20.4, "Mg": 14.8, "In": 45.8}}, "structure": {"cell": {"a": 7.267}, "sites": [["Y", "4a", 0, 0, 0], ["Mg", "4b", 0.5, 0.5, 0.5], ["Mg", "4c", 0.25, 0.25, 0.25], ["In", "4d", 0.75, 0.75, 0.75]], "relaxed_in": "r²SCAN", "starting_structure": "a calculated one from the Open Quantum Materials Database"}, "ground_state": {"method": "r²SCAN", "program": "our DFT code", "energy_above_hull_meV_per_atom": 114, "magnetic_order": "none"}, "notes_on_the_results": {"notes": ["The remaining notes are on the crystal's structure and ground state.", "Another structure of this formula, one from Alexandria in space group P4/mmm, lies 70 meV per atom below the crystal."]}, "run_times": {"this_property": ["Our DFT code, r²SCAN single point with Bader charges (4 atoms, 13×13×13 k-mesh): 12 s on 4 vCPUs (Intel Xeon)."]}}